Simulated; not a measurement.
{"formula": "K3Bi2TiTe6", "space_group": "C2/m", "property": "band gap", "method": {"name": "HSE06, without phonons or spin–orbit coupling", "program": "dft", "known_error": "In our tests on 44 magnetic insulators of 3d metals, HSE06 missed the measured gap, mostly an edge of absorption, by 0.7 eV on average, and was usually too wide."}, "notes": ["The least direct gap is taken within one spin.", "Spin–orbit coupling, which is left out, may narrow or close this gap.", "In our tests on 266 insulators with bismuth, it took 0.45 eV off the gap in the median, and up to 1.7.", "HSE06's band edges were sought on its k-mesh, at points where the ground state's bands lie at or near their edges, and where its own levels pointed to a narrower gap. So a place that symmetry doesn't fix is usually taken from those bands, and is only rough.", "HSE06 can hold up moments and open a false gap in a compound that is really a metal, as many with one d electron or a mixed valence are.", "HSE06 with spin–orbit coupling isn't set up here for magnets.", "Coordinates of k are in the reciprocal axes of the conventional cell.", "The remaining notes are on the crystal's structure and ground state.", "r²SCAN+rVV10 can choose the wrong magnetic order, or give one to a crystal that really has none."], "caution": "The crystal's structure or ground state is in some doubt; see the notes after the results.", "values": {"band_gap_eV": 1.58, "gap_type": "indirect", "valence_top_at": "near k = (0.28, 0, 0.22)", "conduction_bottom_at": "zone-boundary point k = (0, 1, 0.5)", "least_direct_gap_eV": 1.63, "least_direct_gap_at": "near k = (0.28, 0, 0.22)", "band_gap_with_spin_orbit_eV": null}, "structure": {"cell": {"a": 7.668, "b": 13.359, "c": 8.457, "beta": 107.65}, "sites": [["K", "2a", 0, 0, 0], ["K", "4g", 0, 0.3236, 0], ["Bi", "4h", 0, 0.1665, 0.5], ["Ti", "2d", 0, 0.5, 0.5], ["Te", "4i", 0.2636, 0, 0.7077], ["Te", "8j", 0.2225, 0.3445, 0.7042]], "relaxed_in": "r²SCAN+rVV10", "starting_structure": "a calculated one from the Alexandria database"}, "ground_state": {"method": "r²SCAN+rVV10", "program": "dft", "energy_above_hull_meV_per_atom": 15, "band_gap_eV": 0.35, "magnetic_order": "ferromagnetic", "kind_of_order_is_decided_in_this_method": false}, "notes_on_the_results": {"notes": ["Both edges belong to the majority spin.", "The remaining notes are on the crystal's structure and ground state.", "The magnetic order is undecided, since the lowest states are too close to rank with confidence.", "The gap depends on the order: in r²SCAN+rVV10 and on the same k-points, another state, with opposed spins and no net moment, has a gap that is 0.08 eV wider."]}, "run_times": {"this_property": ["HSE06 single point with band energies (12 atoms, 3×3×3 k-mesh, bands at 10 k-points, spin-polarised): 82 s on 16 vCPUs (Intel Xeon)."]}}